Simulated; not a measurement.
{"series": "Monolayers with Mn as an interstitial", "what_changes": "the host", "about": "These values are gathered from the members' own records, and the series may have further members that aren't given here. A pair of members is compared in the methods that have both. The methods disagree on it if two put it in opposite orders, each by more than any stated margin, and it's otherwise too close to tell if one is within that margin. Signs are counted likewise. A percentage is null where the mean size is within the margin. Agreement between methods doesn't show that they're right.", "quantities": [{"quantity": "the neutral defect's formation energy, with every element from its own phase, in eV", "methods_and_checks": ["Plane-wave DFT, of single defects or pairs in free-standing monolayers, in cells of 72 to 252 sites at Γ, with no spin–orbit coupling. Each charge's lowest shape and spin was searched for, and charged cells are corrected to a lone defect. HSE06, r²SCAN+rVV10 and rev-vdW-DF2 are relaxed on their own lattices. The screened hybrid, whose exact exchange follows the sheet's screening, is a single point on HSE06's structure. X_Y is X on a site of Y, v a vacancy, ad an adatom and i an interstitial. The levels missed their lab check, by about 15% of the gap against 12 that were measured on substrates, and ordered those no better than chance. HSE06's type of doping was right in 24 of 26 cases. No formation energy was checked against a measurement."], "members": [{"member": "Mn_i in WS₂", "note": "Its reservoir is a metal that HSE06 suits poorly. At the charge 0 the same atoms were 4.5 eV lower as another defect, in HSE06, which isn't counted.", "HSE06": 6.71}, {"member": "Mn_i in WSe₂", "note": "Its reservoir is a metal that HSE06 suits poorly. At the charge 0, r²SCAN+rVV10 has another shape or spin than HSE06, and rev-vdW-DF2 starts from that. At the charge 0 the same atoms were 1.7 eV lower as another defect, in HSE06, which isn't counted.", "HSE06": 3.87, "r²SCAN+rVV10": 3.4, "rev-vdW-DF2": 3.5}, {"member": "Mn_i in MoSe₂", "note": "Its reservoir is a metal that HSE06 suits poorly. At the charge 0 the same atoms were 1.4 eV lower as another defect, in HSE06, which isn't counted.", "HSE06": 3.36, "r²SCAN+rVV10": 2.91, "rev-vdW-DF2": 3.04}, {"member": "Mn_i in MoTe₂", "note": "Its reservoir is a metal that HSE06 suits poorly.", "HSE06": 1.18, "r²SCAN+rVV10": 0.88, "rev-vdW-DF2": 1.14}, {"member": "Mn_i in InSe", "note": "Its reservoir is a metal that HSE06 suits poorly. At the charge 0, r²SCAN+rVV10 has another shape or spin than HSE06, and rev-vdW-DF2 starts from that. At the charge 0 the same atoms were 2.1 eV lower as another defect, in HSE06, which isn't counted.", "HSE06": 2.02, "r²SCAN+rVV10": 1.98, "rev-vdW-DF2": 2.37}, {"member": "Mn_i in PtSe₂", "note": "Its reservoir is a metal that HSE06 suits poorly.", "HSE06": 0.29, "r²SCAN+rVV10": 0.63, "rev-vdW-DF2": 1.5}, {"member": "Mn_i in SnS₂", "note": "Its reservoir is a metal that HSE06 suits poorly. At the charge 0 the same atoms were 2.2 eV lower as another defect, in HSE06, which isn't counted.", "HSE06": 0.79, "r²SCAN+rVV10": 0.88, "rev-vdW-DF2": 1.05}], "agreement": {"margin": 0.1, "all methods": {"on_each_member's_sign": {"agree": 6, "disagree": 0}, "on_each_pair's_order": {"agree": 12, "disagree": 2, "too_close_to_tell": 1}}, "r²SCAN+rVV10 against HSE06": {"on_each_member's_sign": {"agree": 6, "disagree": 0}, "on_each_pair's_order": {"agree": 14, "disagree": 0, "too_close_to_tell": 1}, "mean_difference": -0.138, "mean_absolute_difference_as_percent_of_the_mean_size": 14.7, "mean_absolute_difference_in_changes_between_members_as_percent_of_their_mean_size": 22.4}, "rev-vdW-DF2 against HSE06": {"on_each_member's_sign": {"agree": 6, "disagree": 0}, "on_each_pair's_order": {"agree": 12, "disagree": 2, "too_close_to_tell": 1}, "mean_difference": 0.182, "mean_absolute_difference_as_percent_of_the_mean_size": 22.2, "mean_absolute_difference_in_changes_between_members_as_percent_of_their_mean_size": 38.6}}}, {"quantity": "the (+1/0) level, in eV above the middle of each method's own gap", "methods_and_checks": ["Plane-wave DFT, of single defects or pairs in free-standing monolayers, in cells of 72 to 252 sites at Γ, with no spin–orbit coupling. Each charge's lowest shape and spin was searched for, and charged cells are corrected to a lone defect. HSE06, r²SCAN+rVV10 and rev-vdW-DF2 are relaxed on their own lattices. The screened hybrid, whose exact exchange follows the sheet's screening, is a single point on HSE06's structure. X_Y is X on a site of Y, v a vacancy, ad an adatom and i an interstitial. The levels missed their lab check, by about 15% of the gap against 12 that were measured on substrates, and ordered those no better than chance. HSE06's type of doping was right in 24 of 26 cases. No formation energy was checked against a measurement."], "members": [{"member": "Mn_i in WS₂", "note": "HSE06's gap is 2.36 eV. At the charge +1 the same atoms were 2.1 eV lower as another defect, in HSE06, which isn't counted. At the charge 0 the same atoms were 4.5 eV lower as another defect, in HSE06, which isn't counted. This interstitial is highly metastable, and pushes one of the host's atoms off its site at only some charges. Each form is the lowest that stayed inside the sheet, so its levels and its stable and mid-gap charges may join different centres, and depend on which forms count.", "HSE06": 0.21, "screened hybrid": 0.18}, {"member": "Mn_i in WSe₂", "note": "HSE06's gap is 2.08 eV. At the charge 0, r²SCAN+rVV10 has another shape or spin than HSE06, and rev-vdW-DF2 starts from that. At the charge +1 the same atoms were 1.1 eV lower as another defect, in r²SCAN+rVV10's rough search, which isn't counted. At the charge 0 the same atoms were 1.7 eV lower as another defect, in HSE06, which isn't counted.", "HSE06": -0.51, "screened hybrid": -0.41, "r²SCAN+rVV10": -0.37, "rev-vdW-DF2": -0.33}, {"member": "Mn_i in MoSe₂", "note": "HSE06's gap is 1.98 eV. At the charge 0 the same atoms were 1.4 eV lower as another defect, in HSE06, which isn't counted.", "HSE06": -0.38, "screened hybrid": -0.31, "r²SCAN+rVV10": -0.31, "rev-vdW-DF2": -0.28}, {"member": "Mn_i in MoTe₂", "note": "HSE06's gap is 1.57 eV.", "HSE06": -0.35, "screened hybrid": -0.34, "r²SCAN+rVV10": -0.36, "rev-vdW-DF2": -0.32}, {"member": "Mn_i in InSe", "note": "HSE06's gap is 2.27 eV. At the charge 0, r²SCAN+rVV10 has another shape or spin than HSE06, and rev-vdW-DF2 starts from that. At the charge 0 the same atoms were 2.1 eV lower as another defect, in HSE06, which isn't counted.", "HSE06": 0.67, "screened hybrid": 0.66, "r²SCAN+rVV10": 0.27, "rev-vdW-DF2": 0.21}, {"member": "Mn_i in PtSe₂", "note": "HSE06's gap is 1.98 eV.", "HSE06": -0.93, "screened hybrid": -0.78, "r²SCAN+rVV10": -0.71, "rev-vdW-DF2": -0.57}, {"member": "Mn_i in SnS₂", "note": "Its atoms didn't stay as named."}], "agreement": {"margin": 0.1, "all methods": {"on_each_member's_sign": {"agree": 6, "disagree": 0}, "on_each_pair's_order": {"agree": 12, "disagree": 0, "too_close_to_tell": 3}}, "screened hybrid against HSE06": {"on_each_member's_sign": {"agree": 6, "disagree": 0}, "on_each_pair's_order": {"agree": 12, "disagree": 0, "too_close_to_tell": 3}, "mean_difference": 0.0483, "mean_absolute_difference_as_percent_of_the_mean_size": 12.1, "mean_absolute_difference_in_changes_between_members_as_percent_of_their_mean_size": 12.7}, "r²SCAN+rVV10 against HSE06": {"on_each_member's_sign": {"agree": 5, "disagree": 0}, "on_each_pair's_order": {"agree": 7, "disagree": 0, "too_close_to_tell": 3}, "mean_difference": 0.004, "mean_absolute_difference_as_percent_of_the_mean_size": 29.6, "mean_absolute_difference_in_changes_between_members_as_percent_of_their_mean_size": 41.4}, "rev-vdW-DF2 against HSE06": {"on_each_member's_sign": {"agree": 5, "disagree": 0}, "on_each_pair's_order": {"agree": 7, "disagree": 0, "too_close_to_tell": 3}, "mean_difference": 0.042, "mean_absolute_difference_as_percent_of_the_mean_size": 39.8, "mean_absolute_difference_in_changes_between_members_as_percent_of_their_mean_size": 53.3}}}, {"quantity": "the (0/-1) level, in eV above the middle of each method's own gap", "methods_and_checks": ["Plane-wave DFT, of single defects or pairs in free-standing monolayers, in cells of 72 to 252 sites at Γ, with no spin–orbit coupling. Each charge's lowest shape and spin was searched for, and charged cells are corrected to a lone defect. HSE06, r²SCAN+rVV10 and rev-vdW-DF2 are relaxed on their own lattices. The screened hybrid, whose exact exchange follows the sheet's screening, is a single point on HSE06's structure. X_Y is X on a site of Y, v a vacancy, ad an adatom and i an interstitial. The levels missed their lab check, by about 15% of the gap against 12 that were measured on substrates, and ordered those no better than chance. HSE06's type of doping was right in 24 of 26 cases. No formation energy was checked against a measurement."], "members": [{"member": "Mn_i in WS₂", "note": "HSE06's gap is 2.36 eV. At the charge -1, r²SCAN+rVV10 has another shape or spin than HSE06, and rev-vdW-DF2 starts from that. At the charge 0 the same atoms were 4.5 eV lower as another defect, in HSE06, which isn't counted. At the charge -1 the same atoms were 2.7 eV lower as another defect, in HSE06, which isn't counted. This interstitial is highly metastable, and pushes one of the host's atoms off its site at only some charges. Each form is the lowest that stayed inside the sheet, so its levels and its stable and mid-gap charges may join different centres, and depend on which forms count.", "HSE06": 0.42, "screened hybrid": 0.46}, {"member": "Mn_i in WSe₂", "note": "HSE06's gap is 2.08 eV. At the charge 0, r²SCAN+rVV10 has another shape or spin than HSE06, and rev-vdW-DF2 starts from that. At the charge 0 the same atoms were 1.7 eV lower as another defect, in HSE06, which isn't counted.", "HSE06": 0.71, "screened hybrid": 0.73, "r²SCAN+rVV10": 0.76, "rev-vdW-DF2": 0.77}, {"member": "Mn_i in MoSe₂", "note": "HSE06's gap is 1.98 eV. At the charge 0 the same atoms were 1.4 eV lower as another defect, in HSE06, which isn't counted.", "HSE06": 0.67, "screened hybrid": 0.76, "r²SCAN+rVV10": 0.82, "rev-vdW-DF2": 0.87}, {"member": "Mn_i in MoTe₂", "note": "HSE06's gap is 1.57 eV.", "HSE06": 0.61, "screened hybrid": 0.71, "r²SCAN+rVV10": 0.67, "rev-vdW-DF2": 0.73}, {"member": "Mn_i in InSe", "note": "HSE06's gap is 2.27 eV. At the charge 0, r²SCAN+rVV10 has another shape or spin than HSE06, and rev-vdW-DF2 starts from that. At the charge -1 the carrier is lower when spread over the cell in r²SCAN+rVV10, where a higher state that holds it is counted. At the charge 0 the same atoms were 2.1 eV lower as another defect, in HSE06, which isn't counted. At the charge -1 the same atoms were 0.2 eV lower as another defect, in HSE06, which isn't counted.", "HSE06": 1.36, "screened hybrid": 1.4, "r²SCAN+rVV10": 1.46}, {"member": "Mn_i in PtSe₂", "note": "HSE06's gap is 1.98 eV.", "HSE06": 0.43, "screened hybrid": 0.46, "r²SCAN+rVV10": 0.47, "rev-vdW-DF2": 0.53}, {"member": "Mn_i in SnS₂", "note": "No such level was found in or near the gap."}], "agreement": {"margin": 0.1, "all methods": {"on_each_member's_sign": {"agree": 6, "disagree": 0}, "on_each_pair's_order": {"agree": 11, "disagree": 0, "too_close_to_tell": 4}}, "screened hybrid against HSE06": {"on_each_member's_sign": {"agree": 6, "disagree": 0}, "on_each_pair's_order": {"agree": 11, "disagree": 0, "too_close_to_tell": 4}, "mean_difference": 0.0533, "mean_absolute_difference_as_percent_of_the_mean_size": 7.6, "mean_absolute_difference_in_changes_between_members_as_percent_of_their_mean_size": 10.4}, "r²SCAN+rVV10 against HSE06": {"on_each_member's_sign": {"agree": 5, "disagree": 0}, "on_each_pair's_order": {"agree": 7, "disagree": 0, "too_close_to_tell": 3}, "mean_difference": 0.08, "mean_absolute_difference_as_percent_of_the_mean_size": 10.6, "mean_absolute_difference_in_changes_between_members_as_percent_of_their_mean_size": 13.8}, "rev-vdW-DF2 against HSE06": {"on_each_member's_sign": {"agree": 4, "disagree": 0}, "on_each_pair's_order": {"agree": 3, "disagree": 0, "too_close_to_tell": 3}, "mean_difference": 0.12, "mean_absolute_difference_as_percent_of_the_mean_size": 19.8, "mean_absolute_difference_in_changes_between_members_as_percent_of_their_mean_size": 48.9}}}]}